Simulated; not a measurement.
{"formula": "Hf5Rh4Pd", "space_group": "P4/mmm", "property": "orbital make-up of the electronic states", "method": {"name": "r²SCAN, with Löwdin's projections of the states", "program": "our DFT code", "known_error": "In our tests on 61 crystals, our DFT code and VASP agreed within 0.05 eV on a centre and 1 point on a share nine times in ten, but another choice of orbitals often changes a share by 10 to 60% of itself, and typically moves a centre by 0.1 eV, or by 0.3 for an early metal's d and 0.7 for a metal's p."}, "notes": ["Our DFT code projects the states on free atoms' orbitals, made orthogonal by Löwdin's method, and our own script averages over energy, so counts and shares are approximate.", "A shell's centre is the mean energy of the middle 80% of its filled states, over all its element's atoms, and its marks are the means around their 10% and 90% points. Its count includes its share of the bonds, so a formally empty shell has one too.", "Energies are from the Fermi level, and states are counted down to −12 eV, or −17 for Hf 5d. A shell may have gaps between its marks, so its centre is a mean and needn't be a level. Weight in a distant band can pull a mark far out, and the centre too.", "Densities of states are of both spins, and are converged to about 5%, except beside narrow peaks and in dips. Those at the Fermi level are averaged over about 0.1 eV, so beside a steep edge they take in its tail.", "The rest of the states lies in shells that aren't named, such as most elements' outer s, or in no orbital, as between the atoms. Most metals' empty p shells aren't projected on, so their neighbours' counts and shares take in part of that weight.", "These states are calculated without spin–orbit coupling, which would split Hf 5d."], "structure": {"cell": {"a": 3.266, "c": 16.33}, "sites": [["Hf", "1a", 0, 0, 0], ["Hf", "2g", 0, 0, 0.1972], ["Hf", "2g", 0, 0, 0.3952], ["Rh", "2h", 0.5, 0.5, 0.0972], ["Rh", "2h", 0.5, 0.5, 0.2936], ["Pd", "1d", 0.5, 0.5, 0.5]], "relaxed_in": "r²SCAN", "starting_structure": "a calculated one from the Alexandria database"}, "values": {"filled_shells": {"Hf 5d": {"electrons_per_atom": 2.9, "centre_eV": -3.18, "lower_mark_eV": -5.2, "upper_mark_eV": -0.4}, "Rh 4d": {"electrons_per_atom": 8.3, "centre_eV": -3.43, "lower_mark_eV": -4.9, "upper_mark_eV": -1.7}, "Pd 4d": {"electrons_per_atom": 9.2, "centre_eV": -4.02, "lower_mark_eV": -5.1, "upper_mark_eV": -2.3}}, "states_at_the_fermi_level_per_eV_per_atom": 0.71, "mean_states_per_eV_per_atom_in_ranges_from_the_fermi_level": {"−1.5 to 0 eV": 0.48, "−0.3 to 0 eV": 0.72, "0 to 0.3 eV": 0.85, "0 to 1.5 eV": 1.08}, "shares_at_the_fermi_level_percent": {"Hf 5d": 51, "Rh 4d": 30, "Pd 4d": 3, "the rest": 15}, "states_at_the_fermi_level_per_eV_per_atom_of_its_element": {"Hf 5d": 0.72, "Rh 4d": 0.54, "Pd 4d": 0.23}}, "ground_state": {"method": "r²SCAN", "program": "our DFT code", "energy_above_hull_meV_per_atom": 68, "magnetic_order": "none"}, "notes_on_the_results": {"notes": ["Within 1.5 eV of the Fermi level the density of states, per eV and atom and averaged over about 0.1 eV, is highest (1.31) at +1.00 eV. Within 1.5 eV of the Fermi level it is lowest (0.19) at −1.20 eV."]}, "run_times": {"this_property": ["Our DFT code, r²SCAN single point with density of states (10 atoms, 363 k-points, 1,600-point k-mesh for the density of states): 36 s on 16 vCPUs (Intel Xeon)."]}}